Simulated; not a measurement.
{"formula": "YbPS4", "space_group": "I4_1/acd", "property": "relaxed structure and formation energy", "method": {"name": "r²SCAN", "program": "our DFT code", "known_error": "On compounds other than oxides and halides in our tests, it missed measured formation enthalpies by 0.06 eV per atom and volumes by 1.6% on average. Its competing phases and elements may have used any of our builds. Put on one zero, their energies agreed within 0.13 meV per atom in nine of ten, but about one magnetic run in fifty ended in another state."}, "notes": ["A learned potential took the relaxation's first steps, and DFT finished it. No distortion of lower symmetry was looked for, except any that an order of spins or orbitals brings, so the crystal may be unstable against one.", "The values with spin–orbit coupling rest on a further run, with no atom moved and the spins started along c. All the others leave it out. In our tests on six compounds, our DFT code and VASP differed by 0.01 eV per atom on average in the coupling's effect on the formation energy.", "The hull is built from a list of measured and predicted phases of these elements, in the same method. Most of those were relaxed by a learned potential and then loosely by DFT, which in a few left the potential's cell as it was.", "A label such as Yb1 counts that element's sites, in the structure's order.", "The formation energy is relative to fcc Yb, black P (measured enthalpies usually start from red P or else from white P, which lies higher) and orthorhombic S₈.", "r²SCAN binds trivalent Yb too weakly, by about 0.6 eV for each Yb atom beyond its usual error, and divalent YbCl₂ by 0.4, in our tests against measurement. It also puts Yb's filled 4f levels too high, which narrows the gap of a compound of divalent Yb or closes it.", "Beside the open 4f shell of trivalent Ce, Eu or Yb, the gap in r²SCAN usually opens at the 4f levels, and was 4 to 8 times too narrow in our tests on five oxides.", "r²SCAN can choose the wrong magnetic order, or give one to a crystal that really has none."], "caution": "Some of these results are doubtful; see the notes after them.", "structure": {"origin_choice": 2, "cell": {"a": 10.751, "c": 18.925}, "sites": [["Yb", "8a", 0, 0.25, 0.375], ["Yb", "8b", 0, 0.25, 0.125], ["P", "16e", 0.0364, 0, 0.25], ["S", "32g", 0.0672, 0.0064, 0.8398], ["S", "32g", 0.0892, 0.114, 0.0052]], "relaxed_in": "r²SCAN", "before_relaxation": {"source": "a calculated one from the Materials Project", "space_group": "I4_1/acd", "origin_choice": 2, "cell": {"a": 11.199, "c": 18.265}, "sites": [["Yb", "8a", 0, 0.25, 0.375], ["Yb", "8b", 0, 0.25, 0.125], ["P", "16e", 0.0494, 0, 0.25], ["S", "32g", 0.0593, 0.004, 0.8401], ["S", "32g", 0.0955, 0.1045, 0.0047]]}}, "values": {"formation_energy_eV_per_atom": -1.055, "energy_above_hull_meV_per_atom": 0, "cohesive_energy_eV_per_atom": 3.93, "band_gap_eV": 0.11, "gap_is_direct": false, "least_direct_gap_eV": 0.13, "density_g_per_cm3": 4.04, "volume_Å3_per_atom": 22.79, "magnetic_order": "antiferromagnetic", "kind_of_order_is_decided_in_this_method": true, "net_moment_μB_per_formula_unit": 0.0, "formation_energy_with_spin_orbit_eV_per_atom": -1.067, "band_gap_with_spin_orbit_eV": 0.1, "dimensions_of_bonding": 3, "is_polar": false, "nearest_neighbours_Å": {"P–S": 2.03, "Yb–S": 2.8}, "neighbours": {"Yb1": "8 S (4 at 2.80 and 4 at 3.02 Å)", "Yb2": "8 S (4 at 2.86 and 4 at 2.93 Å)", "P": "4 S (2 at 2.03 and 2 at 2.04 Å)", "S1": "1 P at 2.03 Å and 2 Yb at 2.80 and 2.93 Å", "S2": "1 P at 2.04 Å and 2 Yb at 2.86 and 3.02 Å"}, "lowest_mixture_of_other_formulas": [{"formula": "YbPS3", "space_group": "P2_1/c", "share_of_atoms": 0.833, "formation_energy_eV_per_atom": -1.216, "structure_is_by_analogy": true}, {"formula": "S", "share_of_atoms": 0.167}], "energy_above_that_mixture_meV_per_atom": -42}, "measured": ["Measured: volume 22.49 Å³/atom (diffraction)."], "notes_on_the_results": {"notes": ["Through its 8 S, each Yb shares edges with 2 Yb and 4 P, and corners with 4 Yb. Through its 4 S, P shares edges with 4 Yb.", "Another structure of this formula, one built by analogy with a form of LuPS₄, in space group P2_1/c, lies 3 meV per atom below the crystal, which counts as a tie, and its volume is about 8% larger.", "The relaxed crystal is itself among the listed phases, one from the Materials Project, and the Materials Project or the COD lists a sample in its space group.", "In its magnetic order, a distortion shifts atoms by up to 0.03 Å, which is averaged out in the structure that is given. Before that averaging, Yb1 has 8 S at 2.79 to 3.05 Å.", "The band gap is indirect, from Γ to a point near k = (0.25, 0.25, 0). At their nearest, the two edges' k-points lie 0.21 Å⁻¹ apart. The least direct gap lies at Γ. Here k is in the reciprocal axes of the conventional cell.", "Spin–orbit coupling changes the gap by at most a third, and on average narrows the direct gaps by under a third of the least one, so the bands are taken not to be inverted by it. Its band edges weren't searched for again with spin–orbit coupling, so its gap with that may be too wide."]}, "run_times": {"relaxation_and_ground_state": ["The learned potential PET-MAD, first guess at the structure, which DFT may not use (48 atoms): 22 s on 4 vCPUs (AMD EPYC).", "Our DFT code, r²SCAN single point, 19 runs (48 atoms, spin-polarised): from 63 s (16 k-points, light settings) to 22 min (32 k-points, light settings) on 16 vCPUs (AMD EPYC), summing to 3.1 h.", "Our DFT code, r²SCAN single point (48 atoms, 5×5×5 k-mesh, spin-polarised): 44 min on 32 vCPUs (AMD EPYC).", "Our DFT code, r²SCAN relaxation, 2 runs (48 atoms, spin-polarised): 9.3 min (32 k-points, 6 steps) and 9.9 min (36 k-points, 4 steps) on 16 vCPUs (AMD EPYC).", "Our DFT code, r²SCAN relaxation (48 atoms, 36 k-points, spin-polarised, 5 steps): 40 min on 32 vCPUs (AMD EPYC).", "Our DFT code, r²SCAN relaxation (48 atoms, 5×5×5 k-mesh, spin-polarised, 4 steps): 6.5 min on one H100 GPU.", "Our DFT code, r²SCAN single point, 31 runs: from 11 s (48 atoms, 32 k-points, light settings) to 3.7 min (48 atoms, 128 k-points, spin-polarised) on 16 vCPUs (AMD EPYC), summing to 29 min.", "Our DFT code, r²SCAN single point, 4 runs (48 atoms, 32 k-points, spin-polarised, light settings): 1.8 to 8.6 min each on 4 vCPUs, summing to 16 min.", "Our DFT code, r²SCAN relaxation, 7 runs (spin-polarised): from 71 s (48 atoms, 45 k-points, 6 steps) to 2.3 min (48 atoms, 36 k-points, 5 steps) on 16 vCPUs (AMD EPYC), summing to 12 min.", "Our DFT code, r²SCAN single point with band energies (48 atoms, 128 k-points, bands at 52 k-points, spin-polarised): 11 s on one H100 GPU.", "Our DFT code, r²SCAN single point with band energies, 2 runs (48 atoms, spin-polarised): 57 s (16 k-points, bands at 16 k-points) and 2.5 min (128 k-points, bands at 26 k-points) on 16 vCPUs (AMD EPYC).", "Our DFT code, r²SCAN+SOC single point with band energies (48 atoms, 16 k-points, bands at 16 k-points): 2.5 min on 16 vCPUs (AMD EPYC).", "Together these used 113 vCPU-hours and 6.7 min of an H100."]}}